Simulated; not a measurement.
{"subject": "GaP with Te on 1.56% of the P sites (3.9×10²⁰ cm⁻³)", "series": ["Dopants on 1.56% of the P sites of GaP (3.9×10²⁰ cm⁻³)", "Te on P in GaP"], "host": {"name": "GaP", "space_group": "F-43m", "conventional_vectors_ang": {"a": [5.452, 0.0, 0.0], "b": [0.0, 5.452, 0.0], "c": [0.0, 0.0, 5.452]}, "about": "Its lattice was relaxed beforehand in our DFT code, with r²SCAN.", "conduction_edge_at": "0.86 of the way from Γ to X", "valence_edge_at": "Γ"}, "cell": {"about": "One neutral dopant in a periodic cell with the undoped lattice, so the dopants form an ordered array, all of them substitutional, with no pairs, clusters or compensating defects. It doesn't show whether so much can be dissolved, or how much of it would be active in a real sample. In particular, one neutral dopant can't form a negative DX centre by taking another's electron.", "formula": "Ga64P63Te", "nearest_dopants_apart_ang": 15.4, "vectors_ang": [[0.0, 10.904, 10.904], [10.904, 0.0, 10.904], [10.904, 10.904, 0.0]]}, "structure": {"method": "r²SCAN in VASP 6.6.1 (our patched build), on a k-mesh of 3×3×3, through Γ, with our own optimiser. PBEsol first relaxed 6 starts with no symmetry in a cell of 64 atoms: the dopant on its site, with its neighbours moved out or in, with a bond broken in either of two ways, and shaken. r²SCAN then relaxed the lowest few there, each with the symmetry that it nearly had, and the best once more with no symmetry and a bond stretched. The lowest, and up to three others that might be lower at this concentration, were then relaxed in this cell. A form with less symmetry is taken only if it's lower by about 0.03 eV. In r²SCAN, a dopant whose valence differs from the replaced atom's began with a moment, and unless one is given lost it, or was lower without it. A hybrid's own relaxation, which wasn't run, might trap a carrier that this leaves free.", "site": "P site, beside 4 Ga", "point_group": "-43m", "keeps_the_site's_symmetry": true, "dopant's_move_ang": 0.0, "bonds_ang": ["Ga 2.640", "Ga 2.640", "Ga 2.640", "Ga 2.640"], "the_replaced_atom's_bonds_ang": ["Ga 2.361", "Ga 2.361", "Ga 2.361", "Ga 2.361"], "atoms_near_the_dopant_ang": ["Te 0.000 0.000 0.000", "Ga 1.524 1.524 -1.524", "Ga -1.524 -1.524 -1.524", "Ga 1.524 -1.524 1.524", "Ga -1.524 1.524 1.524", "P 2.761 2.761 0.011", "P -2.761 -2.761 0.011", "P 2.761 0.011 2.761", "P -0.011 -2.761 2.761", "P -2.761 0.011 -2.761", "P -0.011 2.761 -2.761", "P 0.011 2.761 2.761", "P -2.761 -0.011 2.761", "P -2.761 2.761 -0.011", "P 0.011 -2.761 -2.761", "P 2.761 -0.011 -2.761", "P 2.761 -2.761 -0.011"]}, "lattice_strain": {"no_result": "It's left out, as this cell's k-mesh is too coarse. "}, "bands": {"method": "Each method is a self-consistent run in VASP 6.6.1 (our patched build) on the structure above, with a Gaussian smearing of 0.08 eV and no spin–orbit coupling. Our own script unfolds its orbitals by projecting them on the host's Bloch states. A doped cell's band edge is where most of the weight of the host's edge state has gone, so the dopant's own states may lie in the gap beyond it. Where the dopant splits degenerate states, an edge or valley is the mean of those that fold onto one k-point of the cell. Changes are from the same cell with no dopant, and an edge's own shift is against the mean potential at the cores of the host's atoms beyond the dopant's neighbours. A share on an atom is that of the weight within all the atoms' spheres. Carriers count as free where over half of their orbital (or 35%, if that gives a whole number of them) lies on the host's few states nearest the edge, or nearly all on its nearest dozen, and the edge itself holds some. Two filled orbitals that share one such state evenly count as one. The plane waves reach 430 eV, with the PAW files Ga_d_GW, P_GW and Te_GW. The undoped host's Fermi surface for that many carriers comes from fine k-meshes of its primitive cell, in the same method, at 0 K, and gives the rigid bands' values. The unfolded band's shift and slope at 2 pairs of k-points then give the values with the dopant, and those with the same carriers in a uniform background in its place. Those points lie away from the array's Bragg planes, on HSE06's surface for the nearest of 0.5, 1, 2 or 3 carriers in the cell. An ordered array also slows an orbital just by mixing in the host's states that it folds nearby, as a random alloy wouldn't. So the slope is divided by that which the same mixture of up to 14 of the nearest would have in the rigid bands. The Fermi level and the edges keep the array's repulsion between those states, except among nearly level ones, whose mean is taken. The optical mass is ne²/ε₀ωp², with ωp unscreened, so a measured plasma edge lies lower by about √ε∞. It has no enhancement by phonons. None of these functionals has the carriers' dynamical screening, which narrows a real doped crystal's gap, and only the hybrid has part of their exchange. The array folds host states near the conduction edge onto each other, and the dopant's self-consistent potential mixes them. The scattering potential is the root-mean-square matrix element between those that first become nearly level, about 0.03 eV from the edge and 1.15 Å⁻¹ apart, times the cell's volume. Where a second band is nearly level at the same wavevector, the mean includes the element with it too, which may be zero by symmetry. In the Born approximation the rate of scattering between them goes as its square. It isn't a mobility, and says nothing of scattering between other states. It's left out where the dopant mixes them strongly with further levels.", "known_error": "The masses missed our check against measured plasma energies: for 10 pairs of host and dopant, HSE06's median error was 32%, and the meta-GGAs' 19 to 34%. In HSE06, Mo in In₂O₃ got no mass, and counts as a miss. P in Ge was within 1%, Sn in In₂O₃ about 10% too light, C in GaAs 45% too heavy, and Nb in SrTiO₃ 65% too light. Two labs' masses for Al in ZnO themselves differ by a factor of 1.8. The rise of the absorption edge, or of the Fermi level over the valence edge, missed our check: for 10 donors in oxides and GaN, HSE06's was always above the measured one, by a median of 0.24 eV, or 82%, and the meta-GGAs' by 0.23 to 0.29 eV. It had the right order in 39 of the 41 pairs of one lab's samples that differ by over 0.05 eV. The gap's narrowing by carriers missed our check: for Si in β-Ga₂O₃ and Zn in GaAs, HSE06 gave only about 12% of that inferred from measurements, and the meta-GGAs about 5%. In our tests on F in ZnO and Al in Si, a cutoff of 620 eV with finer grids moved the meta-GGAs' change of gap, Fermi level and mass by at most 1%. For Al in 54 atoms of Si, a finer k-mesh moved HSE06's by 3%, 1% and under 1%. The array's shape matters. For 147 dopants in two shapes of cell, scaled to one concentration, r²SCAN's change of gap differed by a median of 0.012 eV (28% of it), and for one in ten by over 0.04 eV, or more than its own size. Between two shapes of cell, for 120 donors and acceptors in r²SCAN, the dopant's effect on the Fermi level differed by a median of 0.006 eV (2% of its depth), and for one in ten by over 0.04 eV (9%). Its effect on the mass differed by under 4% of the mass for nine in ten. ", "r²SCAN, a meta-GGA": {"k_mesh": "3×3×3, through Γ", "spin": "It was run without spin.", "outcome": "Each dopant gives 1 free electron to the host's conduction band, or 3.9×10²⁰ cm⁻³.", "undoped_gap_eV": 1.851, "gap_change_eV": -0.022, "conduction_edge": {"shift_eV": -0.038, "weight_kept_percent": 97, "on_the_dopant_percent": 1.6}, "valence_edge": {"shift_eV": -0.016, "weight_kept_percent": 99, "on_the_dopant_percent": 1.5}, "next_valleys": [{"band": "conduction", "at": "L", "from_the_edge_when_undoped_eV": 0.184, "change_eV": 0.016}, {"band": "conduction", "at": "Γ", "from_the_edge_when_undoped_eV": 0.486, "change_eV": 0.013}], "free_electrons": {"with_the_dopant": {"fermi_level_above_the_conduction_edge_eV": 0.138, "fermi_level_above_the_valence_edge_eV": 1.967, "optical_mass_in_electron_masses": 0.392, "unscreened_plasma_energy_eV": 1.17}, "undoped_in_a_uniform_background": {"gap_change_eV": -0.004, "fermi_level_above_the_conduction_edge_eV": 0.141, "optical_mass_in_electron_masses": 0.393, "unscreened_plasma_energy_eV": 1.16}, "undoped_with_rigid_bands": {"fermi_level_above_the_conduction_edge_eV": 0.141, "optical_mass_in_electron_masses": 0.393, "unscreened_plasma_energy_eV": 1.16, "states_at_the_fermi_level_per_eV_cm3": 4.3e+21}, "rigid_bands'_change_with_spin_orbit_coupling": {"fermi_level's_depth_eV": 0.0, "optical_mass_percent": 0}}, "band_at_the_fermi_surface": {"slope_over_the_undoped_band's": 1.0, "at_each_pair_of_k_points": [1.0, 1.0], "with_only_the_seven_nearest_put_down_to_the_array": 0.99, "with_the_array's_own_slowing": 0.95, "weight_kept_percent": 94, "on_the_dopant_percent": 1.7, "mostly_in_its_shell": "s", "on_the_replaced_atom_when_undoped_percent": 0.6}, "scattering_potential_for_electrons_eV_ang3": 130.0}, "TASK, a meta-GGA made for band gaps": {"k_mesh": "3×3×3, through Γ", "spin": "It was run without spin.", "outcome": "Each dopant gives 1 free electron to the host's conduction band, or 3.9×10²⁰ cm⁻³.", "undoped_gap_eV": 2.368, "gap_change_eV": -0.034, "conduction_edge": {"shift_eV": -0.048, "weight_kept_percent": 97, "on_the_dopant_percent": 1.5}, "valence_edge": {"shift_eV": -0.014, "weight_kept_percent": 99, "on_the_dopant_percent": 1.4}, "next_valleys": [{"band": "conduction", "at": "L", "from_the_edge_when_undoped_eV": 0.232, "change_eV": 0.021}, {"band": "conduction", "at": "Γ", "from_the_edge_when_undoped_eV": 0.797, "change_eV": null}], "free_electrons": {"with_the_dopant": {"fermi_level_above_the_conduction_edge_eV": 0.145, "fermi_level_above_the_valence_edge_eV": 2.479, "optical_mass_in_electron_masses": 0.354, "unscreened_plasma_energy_eV": 1.23}, "undoped_in_a_uniform_background": {"gap_change_eV": -0.013, "fermi_level_above_the_conduction_edge_eV": 0.147, "optical_mass_in_electron_masses": 0.355, "unscreened_plasma_energy_eV": 1.22}, "undoped_with_rigid_bands": {"fermi_level_above_the_conduction_edge_eV": 0.146, "optical_mass_in_electron_masses": 0.352, "unscreened_plasma_energy_eV": 1.23, "states_at_the_fermi_level_per_eV_cm3": 4.2e+21}}, "band_at_the_fermi_surface": {"slope_over_the_undoped_band's": 0.99, "at_each_pair_of_k_points": [0.99, 1.0], "with_only_the_seven_nearest_put_down_to_the_array": 0.99, "with_the_array's_own_slowing": 0.95, "weight_kept_percent": 95, "on_the_dopant_percent": 1.6, "mostly_in_its_shell": "p", "on_the_replaced_atom_when_undoped_percent": 0.6}, "scattering_potential_for_electrons_eV_ang3": 160.0}, "LAK, a meta-GGA made for gaps and bonding": {"k_mesh": "3×3×3, through Γ", "spin": "It was run without spin.", "outcome": "Each dopant gives 1 free electron to the host's conduction band, or 3.9×10²⁰ cm⁻³.", "undoped_gap_eV": 2.251, "gap_change_eV": -0.023, "conduction_edge": {"shift_eV": -0.038, "weight_kept_percent": 97, "on_the_dopant_percent": 1.7}, "valence_edge": {"shift_eV": -0.015, "weight_kept_percent": 99, "on_the_dopant_percent": 1.5}, "next_valleys": [{"band": "conduction", "at": "L", "from_the_edge_when_undoped_eV": 0.229, "change_eV": 0.014}, {"band": "conduction", "at": "Γ", "from_the_edge_when_undoped_eV": 0.66, "change_eV": 0.035}], "free_electrons": {"with_the_dopant": {"fermi_level_above_the_conduction_edge_eV": 0.135, "fermi_level_above_the_valence_edge_eV": 2.363, "optical_mass_in_electron_masses": 0.396, "unscreened_plasma_energy_eV": 1.16}, "undoped_in_a_uniform_background": {"gap_change_eV": 0.001, "fermi_level_above_the_conduction_edge_eV": 0.138, "optical_mass_in_electron_masses": 0.397, "unscreened_plasma_energy_eV": 1.16}, "undoped_with_rigid_bands": {"fermi_level_above_the_conduction_edge_eV": 0.138, "optical_mass_in_electron_masses": 0.397, "unscreened_plasma_energy_eV": 1.16, "states_at_the_fermi_level_per_eV_cm3": 4.5e+21}}, "band_at_the_fermi_surface": {"slope_over_the_undoped_band's": 1.0, "at_each_pair_of_k_points": [1.0, 1.0], "with_only_the_seven_nearest_put_down_to_the_array": 0.99, "with_the_array's_own_slowing": 0.95, "weight_kept_percent": 94, "on_the_dopant_percent": 1.8, "mostly_in_its_shell": "s", "on_the_replaced_atom_when_undoped_percent": 0.6}, "scattering_potential_for_electrons_eV_ang3": 120.0}, "no_result": {"HSE06": "It wasn't run in this cell."}, "agreement": "The methods agree on the number of free carriers. At the undoped lattice the gap narrows in r²SCAN, TASK and LAK. Against the rigid bands', the optical mass changes by no more than 8% in r²SCAN, TASK and LAK."}, "run_times": ["PBEsol relaxation of a doped cell in VASP, 6 runs (64 atoms): 168 to 410 s each on 8 vCPUs (AMD EPYC, Intel Xeon).", "r²SCAN relaxation of a doped cell in VASP, 3 runs (64 to 128 atoms): 1,021 to 4,874 s each on 32 vCPUs (AMD EPYC, Intel Xeon).", "r²SCAN bands of the doped cell in VASP (128 atoms): 3,611 s on 32 vCPUs (AMD EPYC).", "r²SCAN bands of the undoped cell in VASP (128 atoms): 2,488 s on 32 vCPUs (Intel Xeon).", "r²SCAN bands of the undoped cell with carriers in a uniform background in VASP (128 atoms): 2,048 s on 32 vCPUs (Intel Xeon).", "TASK bands of the doped cell in VASP (128 atoms): 6,295 s on 32 vCPUs (AMD EPYC).", "TASK bands of the undoped cell in VASP (128 atoms): 4,173 s on 32 vCPUs (Intel Xeon).", "TASK bands of the undoped cell with carriers in a uniform background in VASP (128 atoms): 2,483 s on 32 vCPUs (AMD EPYC).", "LAK bands of the doped cell in VASP (128 atoms): 2,261 s on 32 vCPUs (AMD EPYC).", "LAK bands of the undoped cell in VASP (128 atoms): 1,868 s on 32 vCPUs (AMD EPYC).", "LAK bands of the undoped cell with carriers in a uniform background in VASP (128 atoms): 2,355 s on 32 vCPUs (AMD EPYC).", "r²SCAN stress of the doped cell in VASP (128 atoms): 4,245 s on 32 vCPUs (AMD EPYC).", "r²SCAN stress of the undoped cell in VASP (128 atoms): 3,200 s on 32 vCPUs (Intel Xeon)."]}